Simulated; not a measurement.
{"formula": "Te", "space_group": "C2/m", "property": "phonon-limited electrical resistivity", "method": {"name": "An attempt at harmonic phonons and their coupling to the electrons by linear response in r²SCAN, without spin–orbit coupling", "program": "dft", "known_error": "In our tests, several metals that have been made had an imaginary phonon in PBEsol, and of the 48 that didn't, three had one in r²SCAN."}, "notes": ["The second relaxation and the linear response have no dispersion forces."], "structure": {"cell": {"a": 7.538, "b": 4.272, "c": 5.968, "beta": 90.81}, "sites": [["Te", "2a", 0, 0, 0], ["Te", "4i", 0.3119, 0, 0.3381]], "relaxed_in": "r²SCAN+rVV10", "starting_structure": "a calculated one from the Materials Project"}, "values": {"resistivity_300K_microohm_cm": null}, "ground_state": {"method": "r²SCAN+rVV10", "program": "dft", "energy_above_hull_meV_per_atom": 58, "magnetic_order": "none"}, "notes_on_the_results": {"notes": ["No value is given. In r²SCAN it has an imaginary harmonic phonon, of 12.0i meV at Γ. The crystal may distort, or be held by its atoms' own motion, or the functional may be wrong. In that phonon, Te has 100% of the atoms' mean square displacement. That displacement is 100% along b. Of the mean square motion between Te and its nearest neighbours (Te), 41% is along the bonds and the rest across them. The run stops at the first phonon past about 2.5i meV, so any that it hadn't reached may be more strongly imaginary. For the linear response, the crystal was first relaxed again in r²SCAN, where its volume is 2.2% larger.", "The remaining notes are on the crystal's structure and ground state.", "The crystal lies 58 meV per atom above another structure of this formula, a measured one (COD 9008580) in space group P3_221, whose strongest bonds, judged by their lengths, form chains.", "Spin–orbit coupling takes the ground state's density of states at the Fermi level from 0.16 to 0.20 per eV per atom."]}, "run_times": {"this_property": ["r²SCAN single point (3 atoms, 96 k-points): 5 s on 4 vCPUs (AMD EPYC).", "r²SCAN relaxation (3 atoms, 400 k-points, 7 steps): 20 s on 4 vCPUs (AMD EPYC).", "r²SCAN relaxation (3 atoms, 2,560 k-points, 5 steps): 22 s on 16 vCPUs (AMD EPYC).", "r²SCAN DFPT electron–phonon coupling with its ground state, Boltzmann resistivity and Eliashberg equations, stopped early after an imaginary phonon (3 atoms, 486 k-points, 18-point q-mesh): 2.1 min on 60 vCPUs (Intel Xeon).", "Together these used 2.2 vCPU-hours."]}}